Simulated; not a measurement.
{"title": "Bi dissolved in TiN", "series": ["Bi in conducting nitrides, on a metal's site", "Bi in conducting nitrides, on a non-metal's site", "Guests in TiN, on the N site", "Guests in TiN, on the Ti site"], "method": "Plane-wave PAW DFT in our DFT code, in a neutral periodic cell of the ideal crystal, of fixed size, at 0 K, with no zero-point energy or spin–orbit coupling. The learned potential PET-OMat-S 1.0 proposed starting structures, and gives none of the values. r²SCAN relaxed them with quicker settings: a 2×2×2 k-mesh, a smearing of 0.2 eV, coarser grids, larger cores for a host's late metals, and plane waves that fade out around 390 eV. r²SCAN's energies are single points at those structures, on a 6×6×6 mesh (interpolated from a coarser one) with that cutoff at 510 eV and a search for lower electronic and magnetic states, and are extrapolated from a smearing of 0.1 eV to none. PBEsol, RPBE and optB86b-vdW gave single points on the coarse mesh, with spin only where r²SCAN has moments and with those structures stretched to each one's own lattice, and take r²SCAN's correction for the mesh.", "definitions": "A solution energy is that of putting one guest atom in the crystal, and is positive where that costs energy. The guest comes from rhombohedral Bi. A removed host atom goes to a reservoir at either of two limits. Each is where the host meets that pure element (hexagonal close-packed Ti; N₂ gas) or, if that comes first, where the other element's vacancies cost nothing. Each method has its own limits, which are named as in r²SCAN. These are outer bounds, which ignore antisites, the host's other compounds and any that the guest would form. A relaxation volume is by how much the defect would swell a free crystal, from the cell's pressure. The strain energy is roughly what that swelling would take off the solution energy, and hasn't been taken off. A route's highest saddle includes the making of any vacancy, and so is its activation energy in equilibrium, along its easiest direction. Routes and sites that aren't listed aren't compared, and may be lower.", "known_errors": "These solution energies haven't been checked against measurements. In compounds, activation energies were on average 51% off the measured ones, and 9 of 10 were too high. That misses our mark for the values. In tests, a final mesh 1.6 times as dense moved 9 solution energies by 0.03 eV on average (0.9% of their size, and 0.06 eV at most). Cells of twice the size moved 15 solution energies by 0.05 eV on average (1.4% of their size, and 0.19 eV at most). VASP in our DFT code's place moved 9 solution energies by 0.01 eV on average (0.3% of their size, and 0.03 eV at most).", "host": {"name": "TiN", "structure": "rock salt", "space_group": "Fm-3m (225)", "r²SCAN lattice constants, Å": [4.232, 4.232, 4.232], "r²SCAN bulk modulus, GPa": 296, "supercell": "128 sites, at least 11.97 Å from their images", "formation energy, eV per atom": {"r²SCAN": -1.95, "PBEsol": -1.93, "RPBE": -1.52, "optB86b-vdW": -1.94}, "r²SCAN mean Bader charges, e": {"Ti": 1.83, "N": -1.83}, "r²SCAN chemical potentials, in eV from the pure elements'": {"Ti-rich (where N vacancies cost nothing)": {"Ti": -0.89, "N": -3.01}, "N-rich (where Ti vacancies cost nothing)": {"Ti": -3.11, "N": -0.8}}}, "sites": {"on the Ti site": {"solution energy, eV": {"against pure Ti": {"r²SCAN": 9.94, "PBEsol": 9.62, "RPBE": 9.08, "optB86b-vdW": 9.52}, "Ti-rich (where N vacancies cost nothing)": {"r²SCAN": 9.05, "PBEsol": 8.53, "RPBE": 8.1, "optB86b-vdW": 8.57}, "N-rich (where Ti vacancies cost nothing)": {"r²SCAN": 6.84, "PBEsol": 5.99, "RPBE": 6.33, "optB86b-vdW": 6.06}}, "agreement": "r²SCAN, PBEsol, RPBE and optB86b-vdW put its value against pure Ti from 9.08 to 9.94 eV, a spread of 9% of r²SCAN's value.", "in r²SCAN": {"guest's nearest atoms' distances, Å": {"N": [2.27, 2.27, 2.27, 2.27, 2.27, 2.27]}, "guest's Bader charge, e": 1.68, "guest's Bader volume, Å³": 13.6, "guest's moment, μB": 0.0, "relaxation volume, Å³": 14.4, "those distances in the perfect crystal, Å": {"N": [2.12, 2.12, 2.12, 2.12, 2.12, 2.12]}, "guest's distance from the site, Å": 0.0, "largest move of a host atom, Å": 0.15, "strain energy of the fixed cell, eV": 0.16, "atoms around the guest (x y z from it, Å)": "N 2.27 0.00 0.00; N 0.00 2.27 0.00; N 0.00 0.00 2.27; N 0.00 -2.27 0.00; N -2.27 0.00 0.00; N 0.00 0.00 -2.27; Ti -2.18 0.00 2.18; Ti -2.18 2.18 0.00; Ti 0.00 2.18 -2.18; Ti 0.00 -2.18 2.18; Ti 2.18 0.00 -2.18; Ti 2.18 -2.18 0.00; Ti 2.18 2.18 0.00; Ti 0.00 2.18 2.18; Ti 2.18 0.00 2.18; Ti -2.18 0.00 -2.18; Ti -2.18 -2.18 0.00; Ti 0.00 -2.18 -2.18"}}, "on the N site": {"solution energy, eV": {"against pure N": {"r²SCAN": 13.32, "PBEsol": 12.8, "RPBE": 11.91, "optB86b-vdW": 12.75}, "Ti-rich (where N vacancies cost nothing)": {"r²SCAN": 10.3, "PBEsol": 10.03, "RPBE": 9.86, "optB86b-vdW": 9.81}, "N-rich (where Ti vacancies cost nothing)": {"r²SCAN": 12.52, "PBEsol": 12.57, "RPBE": 11.63, "optB86b-vdW": 12.33}}, "agreement": "r²SCAN, PBEsol, RPBE and optB86b-vdW put its value against pure N from 11.91 to 13.32 eV, a spread of 11% of r²SCAN's value.", "in r²SCAN": {"guest's nearest atoms' distances, Å": {"Ti": [2.44, 2.44, 2.44, 2.44, 2.44, 2.44], "N": [3.04, 3.04, 3.04, 3.04, 3.04, 3.04, 3.04, 3.04, 3.04, 3.04, 3.04, 3.04]}, "guest's Bader charge, e": -0.77, "guest's Bader volume, Å³": 20.0, "guest's moment, μB": 0.0, "relaxation volume, Å³": 24.8, "those distances in the perfect crystal, Å": {"Ti": [2.12, 2.12, 2.12, 2.12, 2.12, 2.12]}, "guest's distance from the site, Å": 0.0, "largest move of a host atom, Å": 0.33, "strain energy of the fixed cell, eV": 0.47, "atoms around the guest (x y z from it, Å)": "Ti 0.00 0.00 -2.44; Ti -2.44 0.00 0.00; Ti 0.00 2.44 0.00; Ti 0.00 -2.44 0.00; Ti 2.44 0.00 0.00; Ti 0.00 0.00 2.44; N -2.15 0.00 -2.15; N 0.00 -2.15 -2.15; N -2.15 -2.15 0.00; N 0.00 2.15 -2.15; N 2.15 2.15 0.00; N -2.15 2.15 0.00; N 0.00 2.15 2.15; N 2.15 0.00 -2.15; N 2.15 0.00 2.15; N -2.15 0.00 2.15; N 2.15 -2.15 0.00; N 0.00 -2.15 2.15"}}}, "compared": {"Ti-rich (where N vacancies cost nothing)": {"lowest of these sites": {"r²SCAN": "Ti site", "PBEsol": "Ti site", "RPBE": "Ti site", "optB86b-vdW": "Ti site"}, "each route's highest saddle over the guest on its lowest site, eV": {"by Ti vacancies": {"r²SCAN": 5.32, "PBEsol": 5.76, "RPBE": 4.58, "optB86b-vdW": 5.65}, "by N vacancies": {"r²SCAN": 3.95, "PBEsol": 4.18, "RPBE": 4.09, "optB86b-vdW": 3.9}}, "lowest of these routes": {"r²SCAN": "by N vacancies", "PBEsol": "by N vacancies", "RPBE": "by N vacancies", "optB86b-vdW": "by N vacancies"}}, "N-rich (where Ti vacancies cost nothing)": {"lowest of these sites": {"r²SCAN": "Ti site", "PBEsol": "Ti site", "RPBE": "Ti site", "optB86b-vdW": "Ti site"}, "each route's highest saddle over the guest on its lowest site, or in a pair with a vacancy where that lies lower, eV": {"by Ti vacancies": {"r²SCAN": 3.6, "PBEsol": 3.72, "RPBE": 3.26, "optB86b-vdW": 3.61}, "by N vacancies": {"r²SCAN": 11.09, "PBEsol": 12.29, "RPBE": 9.84, "optB86b-vdW": 11.92}}, "such a pair's depth under the lowest site, with its vacancy paid for and with no clusters, eV": {"on Ti sites": {"r²SCAN": 0.49, "PBEsol": 0.5, "RPBE": 0.45, "optB86b-vdW": 0.48}}, "lowest of these routes": {"r²SCAN": "by Ti vacancies", "PBEsol": "by Ti vacancies", "RPBE": "by Ti vacancies", "optB86b-vdW": "by Ti vacancies"}}}, "run_times": ["r²SCAN relaxation of the perfect supercell, in our DFT code (128 atoms): 56 s on 16 vCPUs (AMD EPYC).", "r²SCAN single points at the full cutoff, on the fine mesh with a search for lower electronic states, and on the coarse mesh, in our DFT code (128 atoms): 344 s on 32 vCPUs (AMD EPYC).", "single points in PBEsol, RPBE, optB86b-vdW, in our DFT code (128 atoms): 128 s on 8 vCPUs (AMD EPYC).", "relaxations of a reference crystal or molecule in each functional, in our DFT code, 8 runs (2 to 6 atoms): 6 to 62 s each on 8 vCPUs (AMD EPYC).", "a search for single sites' forms with the learned potential PET-OMat-S 1.0, which only proposes structures, 2 runs (128 atoms): 54 to 55 s each on 4 vCPUs (Intel Xeon).", "r²SCAN relaxations of one site, in our DFT code, 2 runs (128 atoms): 92 to 122 s each on 8 vCPUs (AMD EPYC 9755).", "r²SCAN single points at the full cutoff, on the fine mesh with a search for lower electronic states, and on the coarse mesh, in our DFT code, 2 runs (128 atoms): 36 to 50 s each on one H100.", "single points in PBEsol, RPBE, optB86b-vdW, in our DFT code, 2 runs (128 atoms): 15 to 20 s each on one H100."]}